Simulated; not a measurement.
{"material": "amorphous Si₆₈Ge₃₂ oxide", "family": "silicate glasses and oxynitrides", "design": {"base": "Si", "second": "Ge", "second_percent": 32, "third": null, "third_percent": 0, "fourth": null, "fourth_percent": 0, "nitrogen": 0}, "nominal_atomic_percent": {"Ge": 10.67, "O": 66.67, "Si": 22.67}, "method": "One cell of this glass, which learned potentials quenched from the melt and DFT then relaxed. One cell's values scatter about the glass's. Springs kept the hot anions from pairing. So fast a quench leaves more disorder than a real glass has, and the composition may really crystallise or unmix. VASP then calculated the cells in r²SCAN+rVV10 at one k-point, without spin. A cell counts as relaxed if no force is over 0.15 eV/Å. A learned potential proposes how the ions follow a strain or a field, and directions in which it slides are pinned. That can leave one cell's modulus a fifth too high. The moduli are Voigt's averages, an upper bound. Neighbours are counted within 1.32 times the cation's usual distance to its three nearest anions, and their means are over the cations. The mean bond length averages each kind of bond's median. The formation energy is from the elements' crystals and molecules, whose runs had their own cutoff and k-meshes, with no correction. The electrons' responses are plain r²SCAN's. The spectrum is of independent electrons on a finer mesh, with the empty bands raised by HSE06's shift. Tauc's line is fitted where α is 30,000 to 200,000 per cm, and no gap is given where it ends well below the cells' lowest transitions. The index is at 633 nm, from ε∞ in a finite field, with that spectrum's dispersion.", "check_against_measurements": {"summary": "Against measurements on dense films and bulk glasses of oxides and oxynitrides, this method's mean error, and its root-mean-square error in a change, were: density 1% low and 5% (45 cases); Young's modulus 18% low and 21% (29 cases); index 1% high and 3% (34 cases); dielectric constant κ 3% low and 37% (76 cases); Tauc gap 13% low and 23% (31 cases, and 1 with no value). Over amorphous materials of all sorts, they were 1% high and 2% for 50 bond lengths, and 1% high and 13% for 53 coordination numbers. No formation energy or thermal conductivity was compared.", "properties": {"density": {"bar": "met", "least_change_taken_as_resolved": "12%"}, "Young's modulus": {"bar": "missed, with an error in a change of 21% (23% among films), against a bar of 11% and 64% for predicting no change", "least_change_taken_as_resolved": "26%"}, "refractive index": {"bar": "missed, with an error in a change of 4.1% among films, against a bar of 3.5% and 19% for predicting no change", "least_change_taken_as_resolved": "7%"}, "dielectric constant κ": {"bar": "missed, with an error in a change of 37% (45% among films), against a bar of 15% and 90% for predicting no change", "least_change_taken_as_resolved": "57%"}, "Tauc gap": {"bar": "missed, with an error in a change of 23%, against a bar of 9% and 39% for predicting no change", "least_change_taken_as_resolved": "26%"}, "mean bond length": {"bar": "missed, with an error in a change of 2.7% among films, against a bar of 2% and 22% for predicting no change", "least_change_taken_as_resolved": "4%"}, "mean coordination number": {"bar": "missed, with an error in a change of 13% (15% among films), against a bar of 10% and 69% for predicting no change", "least_change_taken_as_resolved": "17%"}}}, "atoms_in_the_cell": {"Ge": 11, "O": 68, "Si": 23}, "density_g_per_cm3": 2.558, "youngs_modulus_gpa": 55.906, "mean_coordination": 4.0, "mean_bond_length_angstrom": 1.661, "formation_energy_ev_per_atom": -2.573, "bulk_modulus_gpa": 33.035, "shear_modulus_gpa": 22.951, "failures": [], "structure_from_the_learned_potential": {"cubic_cell_side_angstrom": 11.807, "positions_angstrom": {"Ge": [[7.521, 0.823, 2.256], [2.79, 7.139, 5.313], [4.499, 9.794, 8.063], [2.494, 11.459, 6.14], [9.475, 7.586, 7.836], [3.279, 9.975, 3.556], [6.558, 9.97, 3.408], [11.071, 8.751, 1.208], [0.273, 3.097, 8.784], [9.349, 2.802, 0.714], [6.432, 3.739, 5.064]], "O": [[11.132, 9.959, 2.474], [1.326, 7.281, 6.179], [2.234, 11.07, 4.447], [0.732, 7.801, 1.371], [6.4, 5.24, 5.897], [6.988, 1.291, 9.238], [2.473, 5.975, 4.043], [10.691, 4.102, 9.194], [7.482, 2.629, 5.878], [8.374, 0.259, 5.919], [5.047, 6.235, 3.764], [10.52, 0.248, 7.274], [0.362, 2.918, 7.057], [8.894, 6.032, 8.377], [2.67, 8.503, 11.489], [8.898, 2.233, 10.94], [10.105, 8.428, 9.21], [6.542, 7.662, 5.366], [0.013, 4.091, 4.876], [9.249, 8.753, 3.873], [3.778, 4.628, 2.191], [11.613, 8.981, 4.958], [9.059, 1.576, 1.936], [1.691, 3.891, 9.379], [4.766, 1.207, 10.616], [8.191, 6.346, 2.93], [0.94, 8.51, 9.5], [1.794, 3.179, 1.225], [1.213, 11.474, 7.295], [10.695, 7.113, 6.714], [4.737, 1.983, 8.035], [0.094, 4.913, 2.29], [6.485, 1.058, 0.888], [5.722, 0.658, 6.073], [11.057, 3.057, 0.59], [6.838, 1.228, 3.813], [6.458, 3.12, 11.017], [5.032, 11.227, 8.857], [11.1, 9.431, 11.433], [7.721, 10.929, 2.496], [6.982, 8.49, 2.581], [10.415, 1.914, 5.292], [9.811, 4.077, 6.747], [6.901, 10.088, 5.137], [8.427, 8.666, 6.951], [3.31, 7.158, 1.824], [2.505, 9.678, 2.028], [3.331, 4.495, 11.357], [4.829, 3.074, 5.427], [4.178, 6.647, 6.245], [11.437, 10.734, 9.272], [4.909, 10.523, 3.19], [3.449, 8.507, 4.456], [9.677, 4.415, 3.612], [3.11, 1.268, 6.107], [3.591, 8.696, 9.054], [3.566, 10.188, 6.655], [9.519, 7.948, 1.394], [5.958, 9.05, 7.52], [11.287, 6.544, 4.217], [10.387, 11.179, 4.657], [4.393, 2.539, 0.969], [8.114, 3.646, 8.859], [8.505, 4.252, 1.255], [0.791, 5.092, 11.559], [7.014, 4.011, 3.429], [0.228, 1.401, 9.217], [2.417, 6.423, 9.84]], "Si": [[5.381, 0.96, 9.138], [11.186, 5.008, 3.723], [2.418, 8.043, 9.958], [8.318, 4.753, 2.8], [3.309, 3.708, 0.97], [5.532, 2.005, 11.794], [7.629, 2.599, 9.987], [9.38, 4.477, 8.271], [11.79, 0.102, 8.254], [5.515, 6.452, 5.312], [8.501, 7.902, 2.679], [11.66, 7.464, 5.5], [10.564, 9.738, 3.976], [3.662, 6.027, 2.928], [7.131, 1.104, 5.411], [9.965, 0.441, 5.783], [6.972, 8.913, 6.273], [11.351, 9.246, 9.849], [2.044, 5.005, 10.506], [0.449, 4.06, 0.972], [11.007, 3.253, 5.988], [2.294, 8.275, 1.232], [4.594, 1.797, 6.42]]}}, "structure_relaxed_by_dft": {"cubic_cell_side_angstrom": 11.802, "positions_angstrom": {"Ge": [[7.528, 0.825, 2.265], [2.794, 7.145, 5.313], [4.493, 9.789, 8.045], [2.482, 11.453, 6.134], [9.468, 7.58, 7.828], [3.28, 9.979, 3.548], [6.562, 9.971, 3.406], [11.069, 8.733, 1.219], [0.272, 3.092, 8.781], [9.347, 2.804, 0.705], [6.429, 3.737, 5.059]], "O": [[11.119, 9.95, 2.477], [1.326, 7.282, 6.183], [2.225, 11.072, 4.438], [0.739, 7.787, 1.393], [6.422, 5.247, 5.884], [6.975, 1.286, 9.227], [2.471, 5.979, 4.041], [10.684, 4.096, 9.193], [7.473, 2.631, 5.889], [8.366, 0.266, 5.949], [5.049, 6.223, 3.764], [10.526, 0.252, 7.271], [0.363, 2.909, 7.054], [8.892, 6.026, 8.375], [2.659, 8.488, 11.48], [8.889, 2.223, 10.93], [10.102, 8.421, 9.201], [6.542, 7.675, 5.35], [0.019, 4.093, 4.872], [9.235, 8.746, 3.882], [3.772, 4.626, 2.19], [11.601, 8.987, 4.967], [9.062, 1.592, 1.947], [1.693, 3.889, 9.368], [4.763, 1.199, 10.617], [8.166, 6.338, 2.943], [0.937, 8.499, 9.49], [1.793, 3.177, 1.215], [1.222, 11.452, 7.313], [10.684, 7.101, 6.705], [4.719, 1.998, 8.04], [0.098, 4.915, 2.281], [6.496, 1.059, 0.892], [5.707, 0.664, 6.085], [11.054, 3.064, 0.572], [6.836, 1.219, 3.824], [6.451, 3.114, 11.012], [5.008, 11.231, 8.836], [11.097, 9.403, 11.435], [7.739, 10.925, 2.499], [6.974, 8.488, 2.574], [10.406, 1.916, 5.287], [9.809, 4.077, 6.742], [6.906, 10.104, 5.137], [8.429, 8.67, 6.946], [3.321, 7.158, 1.823], [2.505, 9.676, 2.02], [3.339, 4.488, 11.352], [4.822, 3.083, 5.43], [4.189, 6.655, 6.243], [11.431, 10.723, 9.278], [4.914, 10.531, 3.186], [3.458, 8.507, 4.445], [9.679, 4.422, 3.607], [3.095, 1.271, 6.113], [3.584, 8.693, 9.039], [3.565, 10.178, 6.63], [9.524, 7.916, 1.413], [5.962, 9.054, 7.513], [11.293, 6.549, 4.209], [10.359, 11.178, 4.654], [4.397, 2.532, 0.979], [8.108, 3.639, 8.851], [8.507, 4.258, 1.247], [0.8, 5.098, 11.547], [7.021, 3.988, 3.421], [0.231, 1.398, 9.221], [2.427, 6.417, 9.825]], "Si": [[5.366, 0.963, 9.131], [11.191, 5.011, 3.717], [2.416, 8.035, 9.946], [8.316, 4.75, 2.796], [3.311, 3.7, 0.972], [5.531, 1.996, 11.796], [7.62, 2.592, 9.977], [9.374, 4.472, 8.267], [11.787, 0.096, 8.262], [5.523, 6.456, 5.307], [8.489, 7.89, 2.686], [11.657, 7.465, 5.498], [10.547, 9.736, 3.981], [3.661, 6.025, 2.927], [7.122, 1.101, 5.426], [9.955, 0.445, 5.786], [6.976, 8.922, 6.264], [11.345, 9.235, 9.849], [2.056, 5.002, 10.494], [0.451, 4.063, 0.962], [11.004, 3.253, 5.982], [2.297, 8.268, 1.233], [4.578, 1.807, 6.423]]}}, "run_times": ["melt and quench on the learned potential PET-MAD-S 1.6 (with VASP's single points, to correct its pressure), 5 runs (102 atoms): 5,595 to 11,861 s each on 4 vCPUs (AMD EPYC).", "r²SCAN+rVV10 relaxation in VASP, 6 runs (99 to 102 atoms): 552 to 1,720 s each on 16 vCPUs (AMD EPYC, Intel Xeon).", "r²SCAN response to a field in VASP, 4 runs (99 to 102 atoms): 1,088 to 2,840 s each on 16 vCPUs (AMD EPYC, Intel Xeon).", "r²SCAN response to a field in VASP (again, by damped steps, as the Born charges had missed their sum rule), 3 runs (99 to 102 atoms): 1,404 to 6,089 s each on 16 vCPUs (AMD EPYC, Intel Xeon).", "r²SCAN+rVV10 force constants in VASP, 4 runs (99 to 102 atoms): 1,093 to 2,295 s each on 16 vCPUs (AMD EPYC, Intel Xeon).", "r²SCAN+rVV10 elastic constants in VASP, 6 runs (99 to 102 atoms): 1,538 to 4,290 s each on 16 vCPUs (AMD EPYC, Intel Xeon).", "HSE06 levels in VASP, 4 runs (99 to 102 atoms): 251 to 261 s each on 16 vCPUs (AMD EPYC).", "r²SCAN optical spectrum in VASP, 4 runs (99 to 102 atoms): 524 to 678 s each on 16 vCPUs (AMD EPYC, Intel Xeon).", "melt and quench on the learned potential PET-MAD-S 1.6 (99 atoms): 3,506 s on 4 vCPUs (Intel Xeon)."]}